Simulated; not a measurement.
{"material": "A free film of monoclinic (P2₁/c) Hf0.5Zr0.5O2 with (-101) faces, 8 layers of cations thick, at -1.5% biaxial strain, bare", "series": ["A free film of monoclinic (P2₁/c) Hf0.5Zr0.5O2 with (-101) faces, 8 layers of cations thick, bare. What changes is the strain.", "A free film of a compound in the phase monoclinic (P2₁/c) with (-101) faces, 8 layers of cations thick, at -1.5% biaxial strain, bare. What changes is the compound.", "A free film of Hf0.5Zr0.5O2 with faces that come from the fluorite cube's {110}, 8 layers of cations thick, at -1.5% biaxial strain, bare. What changes is the phase and its face."], "method": "Plane-wave PAW DFT in VASP 6.6.1, with static nuclei and a 600 eV cutoff, on a neutral periodic film of Hf8Zr8O32 with 14 Å of vacuum and a dipole correction. It was cut from the crystal's r²SCAN+rVV10 structure (indexed on a cell of 5.107, 5.209 and 5.268 Å at 90.0°, 99.2° and 90.0°), with a face of 5.131 × 6.625 Å at 90.0°. Hf and Zr fill alternate planes, which cross the film. Energies are on a 2×1 k-mesh that is shifted off Γ. Levels are on a 2×2 one with Γ, which can miss a band's edge, and so are HSE06's energies, as differences from r²SCAN+rVV10's. One-shot HSE06 is HSE06's energy and levels on r²SCAN+rVV10's orbitals, without self-consistency. There is no vibrational energy, substrate or electrode. The learned potential PET-MAD, with an electrostatic term of ours, relaxed 454 arrangements of a face on 2 cuts between the layers of cations, with the inside held, and then 18 whole films. It also relaxed 12 starts made from the forms that like films take at another thickness or strain, in a smaller cell or in a like compound, or from its own with Hf and Zr exchanged. With steps from PET-MAD, r²SCAN+rVV10 relaxed 2 structures, and this is the lowest that keeps the phase. The others ended +0.09 eV from it. No larger cell was searched, and no other phase unless this film or a like one fell into it. Every atom was free, with no symmetry. The other functionals' values are single points on that structure and on its crystal's. By our own marks, a film keeps its phase if at most a twentieth of its middle layers' bonds break, as few are new, and as vectors they lie within 0.42 Å of the crystal's on average. A bond that moves by over 1.2 Å counts as broken.", "known_errors": ["r²SCAN+rVV10's bare surface energies, as means over Wulff shapes, against 17 measured on oxides, nearly all by calorimetry on powders: 28% off on average (our mark is 25%), and 7 are too large in size; the changes between them are 79% off (mark 50%), and 37 of 49 go the right way. This missed our marks. The measurements disagree too: monoclinic ZrO2 has 3.45 J/m² by its heat of solution (Radha et al., 2009), and 1.93 by that of adsorbing water (Drazin and Castro, 2015).", "r²SCAN+rVV10's shifts of the outer atoms, against 18 from diffraction on TiO2, Al2O3, MgO and ZnO: 64% off on average (our mark is 40%), and 12 are too large in size; 16 of 18 have the right sign. This missed our marks.", "The crystals' ionisation energies in HSE06, one-shot or self-consistent, against 9 from photoemission on oxides and GaN: 7% off on average (our mark is 10%), and 3 are too large in size; the changes between them are 71% off (mark 50%), and 24 of 27 go the right way. This missed our marks.", "A search with twice the effort, from another seed, found a lower form, by over 0.02 J/m², in 0 of 40 bare films that keep their phase. The largest gain was 0.00 J/m², or 0% of their mean surface energy.", "The records give the forms so found, but a film with no such start may have missed as much.", "In PBEsol, Quantum ESPRESSO's energies for each area differ from VASP's by 1.1% on average, in 82 of our bare films.", "On average over the 306 of our bare Hf0.5Zr0.5O2 films that had both, one-shot HSE06 differs from self-consistent HSE06 by 0.2% in the energy for each area, +0.05 eV (+0.6%) in the ionisation energy and +0.13 eV (+2.4%) in the gap."], "thickness_at_the_crystal's_density_nm": 1.61, "r²SCAN+rVV10_phase": "Of the 78 bonds that its middle has as cut, it has broken 0, and it has made 0 new. As vectors they lie 0.07 Å from the crystal's. The coordination there is 6.7. So it keeps its phase.", "energies": {"about": "The film's energy over that of its crystal under the same strain, for the area of its two faces, so it's their mean.", "surface_energy_J_per_m2": {"r²SCAN+rVV10": 1.756, "r²SCAN": 1.51, "PBEsol": 1.426, "LDA": 1.674, "one-shot HSE06": 1.378, "HSE06": 1.372, "spread_as_percent_of_the_main_value": 22}, "the_compound's_usual_phase": "monoclinic (P2₁/c)", "the_film's_energy_over_that_phase's_crystal_meV_per_cation": {"r²SCAN+rVV10": 483.5, "r²SCAN": 420.2, "PBEsol": 388.9, "LDA": 439.5, "one-shot HSE06": 377.7, "HSE06": 375.9}, "its_own_crystal's_part_of_that_meV_per_cation": {"r²SCAN+rVV10": 17.9, "r²SCAN": 19.8, "PBEsol": 10.6, "LDA": -4.3, "one-shot HSE06": 12.2, "HSE06": 11.9}}, "r²SCAN+rVV10_stress": {"about": "The film's stress beyond its crystal's, as the mean of its two faces. It's positive where a face would shrink, and x is along the cell's first axis.", "surface_stress_N_per_m": {"xx": 1.03, "yy": 5.41, "xy": 0.0}, "the_crystal's_own_GPa": {"xx": -5.16, "yy": -5.68, "xy": 0.03}}, "levels_eV": {"the_top's_vacuum_over_the_bottom's": {"r²SCAN+rVV10": 0.0, "r²SCAN": 0.0, "PBEsol": 0.0, "LDA": 0.0, "HSE06": -0.01}, "about_the_edges": "Against the vacuum beside each face. The film's own edges are its last filled and first empty levels, wherever in the film they lie. The crystal's edges are those of the bulk, placed by the mean potential at the middle layers' cations, so they leave out surface states and confinement.", "the_film's_own_edges": {"r²SCAN+rVV10": {"top": {"ionisation_energy": 6.65, "electron_affinity": 2.5}, "bottom": {"ionisation_energy": 6.65, "electron_affinity": 2.5}, "gap": 4.15}, "one-shot HSE06": {"top": {"ionisation_energy": 7.41, "electron_affinity": 2.04}, "bottom": {"ionisation_energy": 7.42, "electron_affinity": 2.05}, "gap": 5.37}, "HSE06": {"top": {"ionisation_energy": 7.37, "electron_affinity": 2.1}, "bottom": {"ionisation_energy": 7.38, "electron_affinity": 2.1}, "gap": 5.27}}, "the_crystal's_edges": {"r²SCAN+rVV10": {"top": {"ionisation_energy": 6.81, "electron_affinity": 2.66}, "bottom": {"ionisation_energy": 6.82, "electron_affinity": 2.67}, "gap": 4.15}, "one-shot HSE06": {"top": {"ionisation_energy": 7.54, "electron_affinity": 2.22}, "bottom": {"ionisation_energy": 7.55, "electron_affinity": 2.22}, "gap": 5.33}, "HSE06": {"top": {"ionisation_energy": 7.51, "electron_affinity": 2.27}, "bottom": {"ionisation_energy": 7.51, "electron_affinity": 2.28}, "gap": 5.23}}}, "r²SCAN+rVV10_structure": {"about": "Coordinations are Hoppe's effective ones, with their weighted bond lengths. An anion's charge is Bader's, with its hydrogens'. A face's anions are those down to 1.2 Å under its outer layer of cations.", "space_group_within_0.05_A": "P2_1", "its_cut_leaves_two_like_faces": true, "the_crystal": {"coordination": 6.8, "bond_A": 2.125, "bader_charge_e": 2.66, "anions": ["4 O on 3 cations at 2.07 Å, -1.30 e", "4 O on 4 cations at 2.19 Å, -1.36 e"]}, "layers_of_cations_from_the_top": {"coordination": [5.2, 6.9, 6.7, 6.8, 6.8, 6.7, 6.9, 5.2], "bond_A": [2.082, 2.127, 2.128, 2.125, 2.125, 2.128, 2.127, 2.082], "bader_charge_e": [2.6, 2.66, 2.66, 2.66, 2.66, 2.66, 2.66, 2.6]}, "spacings_between_them_A": [1.9, 2.041, 2.046, 2.006, 2.046, 2.041, 1.899], "their_changes_from_the_crystal's_percent": [-5.9, 1.3, 1.4, -0.4, 1.4, 1.3, -5.9], "each_face's_anions_and_any_foreign_ones_inside": {"top": ["1 O on 2 cations at 2.02 Å, -1.26 e", "4 O on 3 cations at 2.10 Å, -1.31 e"], "bottom": ["1 O on 2 cations at 2.02 Å, -1.25 e", "4 O on 3 cations at 2.10 Å, -1.31 e"]}, "cell_A": [[5.131, 0.0, 0.0], [0.0, 6.625, 0.0], [0.0, 0.0, 30.2]], "fractional_positions": {"O": "0.5973 0.5886 0.7682; 0.7362 0.1366 0.7382; 0.2568 0.0933 0.7315; 0.2841 0.6572 0.7079; 0.7974 0.8155 0.6921; 0.7522 0.4072 0.6741; 0.2456 0.3396 0.6624; 0.1830 0.9138 0.6410; 0.6817 0.0859 0.6292; 0.7442 0.6590 0.6047; 0.2560 0.5934 0.5959; 0.3205 0.1775 0.5721; 0.8211 0.3380 0.5616; 0.7562 0.9229 0.5376; 0.2467 0.8546 0.5291; 0.1739 0.4327 0.5047; 0.6740 0.5998 0.4952; 0.7467 0.1779 0.4708; 0.2563 0.1097 0.4623; 0.3208 0.6946 0.4384; 0.8202 0.8553 0.4277; 0.7561 0.4394 0.4040; 0.2445 0.3738 0.3952; 0.1826 0.9469 0.3708; 0.6844 0.1196 0.3586; 0.7458 0.6935 0.3375; 0.2524 0.6262 0.3258; 0.2960 0.2178 0.3080; 0.7820 0.3766 0.2917; 0.7567 0.9398 0.2683; 0.2362 0.8972 0.2617; 0.0983 0.4449 0.2318", "Hf": "0.5296 0.8523 0.7373; 0.0404 0.6257 0.6560; 0.5423 0.3655 0.6097; 0.0416 0.1452 0.5239; 0.5416 0.8872 0.4760; 0.0426 0.6672 0.3902; 0.5407 0.4076 0.3439; 0.0295 0.1814 0.2627", "Zr": "0.4796 0.3706 0.7255; 0.9662 0.1114 0.6810; 0.4594 0.8906 0.5921; 0.9576 0.6277 0.5424; 0.4576 0.4046 0.4575; 0.9596 0.1420 0.4078; 0.4662 0.9220 0.3189; 0.9795 0.6630 0.2744"}}, "run_times": ["a crystal's r²SCAN+rVV10 relaxation in VASP, with steps from PET-MAD (12 atoms): 255 s on 16 vCPUs (AMD EPYC).", "a crystal's r²SCAN+rVV10 relaxation in VASP, with steps from PET-MAD (12 atoms): 829 s on 8 vCPUs (AMD EPYC).", "a search of the faces with the learned potential PET-MAD, 2 runs (48 atoms): 181 to 261 s each on 16 vCPUs (AMD EPYC, Intel Xeon).", "a film's r²SCAN+rVV10 relaxation in VASP, with steps from PET-MAD, 2 runs (48 atoms): 475 to 581 s each on 16 vCPUs (AMD EPYC).", "relaxations with the learned potential PET-MAD (48 atoms): 61 s on 8 vCPUs (AMD EPYC).", "a film's single points in VASP, in r²SCAN+rVV10, r²SCAN, PBEsol and the LDA, with Bader's charges by critic2 (48 atoms): 767 s on 16 vCPUs (AMD EPYC).", "a film's one-shot HSE06 single point in VASP, after one in r²SCAN+rVV10 (48 atoms): 693 s on 16 vCPUs (AMD EPYC).", "a film's HSE06 single point in VASP, after one in r²SCAN+rVV10 (48 atoms): 5,355 s on 32 vCPUs (Intel Xeon).", "a crystal's single points in VASP, in r²SCAN+rVV10, r²SCAN, PBEsol and the LDA, with Bader's charges by critic2, 2 runs (12 atoms): 119 to 196 s each on 8 vCPUs (AMD EPYC, Intel Xeon).", "a crystal's one-shot HSE06 single point in VASP, after one in r²SCAN+rVV10, 3 runs (12 atoms): 100 to 210 s each on 8 vCPUs (AMD EPYC, Intel Xeon).", "a crystal's HSE06 single point in VASP, after one in r²SCAN+rVV10, 2 runs (12 atoms): 904 to 905 s each on 16 vCPUs (AMD EPYC).", "a crystal's single points in VASP, in r²SCAN+rVV10, r²SCAN, PBEsol and the LDA, with Bader's charges by critic2 (12 atoms): 322 s on 16 vCPUs (AMD EPYC).", "a crystal's HSE06 single point in VASP, after one in r²SCAN+rVV10 (12 atoms): 929 s on 32 vCPUs (AMD EPYC)."]}